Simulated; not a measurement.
{"series": "Ions by the loss of F from TaF4X, in the gas", "what_changes": "the ligand X", "about": "These values are gathered from the members' own records, and the series may have further members that aren't given here. A pair of members is compared in the methods that have both. The methods disagree on it if two put it in opposite orders, each by more than any stated margin, and it's otherwise too close to tell if one is within that margin. Signs are counted likewise. A percentage is null where the mean size is within the margin. Agreement between methods doesn't show that they're right.", "quantities": [{"quantity": "the threshold at 0 K of dissociative attachment, with the electron on what is lost, in eV", "methods_and_checks": ["A threshold is the least energy that an electron has to bring for the parts at rest, with no barrier or resonance calculated, and a negative one means that the step gives out energy. Single points in PySCF, in a triple-zeta basis with diffuse functions (quadruple zeta for CCSD(T)), on ωB97X-D3(BJ) structures, with a shared spin–orbit shift and, unless the value is vertical, zero-point energy. A member may never have been made. Each ion has the lowest form that any start reached. Other isomers weren't searched for, and may lie lower. Thresholds of attachment aren't checked against measurements."], "members": [{"member": "e⁻ + TaHF4 → TaHF3 + F⁻ (X = H)", "ωB97M-V": 2.68, "PBE0-D3(BJ)": 2.72, "r²SCAN-D4": 2.88, "B2GP-PLYP-D3(BJ)": 2.73, "CCSD(T)": 2.74}, {"member": "e⁻ + Ta(iPr)F4 → Ta(iPr)F3 + F⁻ (X = iPr, isopropyl)", "note": "Ta(iPr)F3 has 1 further Ta–H contact at a bonding distance (2.21 Å).", "ωB97M-V": 2.7, "PBE0-D3(BJ)": 2.71, "r²SCAN-D4": 2.85, "B2GP-PLYP-D3(BJ)": 2.75}, {"member": "e⁻ + Ta(tBu)F4 → Ta(tBu)F3 + F⁻ (X = tBu, tert-butyl)", "ωB97M-V": 2.73, "PBE0-D3(BJ)": 2.73, "r²SCAN-D4": 2.88, "B2GP-PLYP-D3(BJ)": 2.77}, {"member": "e⁻ + Ta(CF3)F4 → Ta(CF3)F3 + F⁻ (X = CF3, trifluoromethyl)", "note": "Ta(CF3)F4 has 1 further Ta–F contact at a bonding distance (2.34 Å).", "ωB97M-V": 2.61, "PBE0-D3(BJ)": 2.59, "r²SCAN-D4": 2.83, "B2GP-PLYP-D3(BJ)": 2.63}, {"member": "e⁻ + Ta(vinyl)F4 → Ta(vinyl)F3 + F⁻ (X = vinyl, vinyl)", "ωB97M-V": 2.72, "PBE0-D3(BJ)": 2.72, "r²SCAN-D4": 2.86, "B2GP-PLYP-D3(BJ)": 2.78, "CCSD(T)": 2.78}, {"member": "e⁻ + TaPhF4 → TaPhF3 + F⁻ (X = Ph)", "ωB97M-V": 2.78, "PBE0-D3(BJ)": 2.78, "r²SCAN-D4": 2.93, "B2GP-PLYP-D3(BJ)": 2.85}, {"member": "e⁻ + Ta(SiH3)F4 → Ta(SiH3)F3 + F⁻ (X = SiH3, silyl)", "ωB97M-V": 2.61, "PBE0-D3(BJ)": 2.64, "r²SCAN-D4": 2.8, "B2GP-PLYP-D3(BJ)": 2.68, "CCSD(T)": 2.67}, {"member": "e⁻ + Ta(SiMe3)F4 → Ta(SiMe3)F3 + F⁻ (X = SiMe3, trimethylsilyl)", "ωB97M-V": 2.75, "PBE0-D3(BJ)": 2.75, "r²SCAN-D4": 2.92, "B2GP-PLYP-D3(BJ)": 2.79}, {"member": "e⁻ + TaF5 → TaF4 + F⁻ (X = F)", "ωB97M-V": 2.63, "PBE0-D3(BJ)": 2.66, "r²SCAN-D4": 2.81, "B2GP-PLYP-D3(BJ)": 2.67, "CCSD(T)": 2.67}, {"member": "e⁻ + TaF4Cl → TaF3Cl + F⁻ (X = Cl)", "ωB97M-V": 2.51, "PBE0-D3(BJ)": 2.55, "r²SCAN-D4": 2.71, "B2GP-PLYP-D3(BJ)": 2.56, "CCSD(T)": 2.56}, {"member": "e⁻ + TaF4(NCO) → TaF3(NCO) + F⁻ (X = NCO, isocyanato)", "ωB97M-V": 2.58, "PBE0-D3(BJ)": 2.6, "r²SCAN-D4": 2.75, "B2GP-PLYP-D3(BJ)": 2.62, "CCSD(T)": 2.62}, {"member": "e⁻ + TaF4(NH2) → TaF3(NH2) + F⁻ (X = NH2, amido)", "ωB97M-V": 2.89, "PBE0-D3(BJ)": 2.88, "r²SCAN-D4": 3.04, "B2GP-PLYP-D3(BJ)": 2.93, "CCSD(T)": 2.95}, {"member": "e⁻ + TaF4(NHMe) → TaF3(NHMe) + F⁻ (X = NHMe, methylamido)", "ωB97M-V": 2.92, "PBE0-D3(BJ)": 2.94, "r²SCAN-D4": 3.06, "B2GP-PLYP-D3(BJ)": 2.96, "CCSD(T)": 2.96}, {"member": "e⁻ + TaF4(NHtBu) → TaF3(NHtBu) + F⁻ (X = NHtBu, tert-butylamido)", "ωB97M-V": 2.8, "PBE0-D3(BJ)": 2.79, "r²SCAN-D4": 2.95, "B2GP-PLYP-D3(BJ)": 2.86}, {"member": "e⁻ + TaF4(NiPr2) → TaF3(NiPr2) + F⁻ (X = NiPr2, diisopropylamido)", "note": "TaF3(NiPr2) has 1 further Ta–H contact at a bonding distance (2.29 Å).", "ωB97M-V": 2.67, "PBE0-D3(BJ)": 2.64, "r²SCAN-D4": 2.8, "B2GP-PLYP-D3(BJ)": 2.72}, {"member": "e⁻ + TaF4(OH) → TaF3(OH) + F⁻ (X = OH, hydroxo)", "ωB97M-V": 2.66, "PBE0-D3(BJ)": 2.68, "r²SCAN-D4": 2.83, "B2GP-PLYP-D3(BJ)": 2.69, "CCSD(T)": 2.7}, {"member": "e⁻ + TaF4(OiPr) → TaF3(OiPr) + F⁻ (X = OiPr, isopropoxo)", "ωB97M-V": 2.71, "PBE0-D3(BJ)": 2.72, "r²SCAN-D4": 2.85, "B2GP-PLYP-D3(BJ)": 2.76}, {"member": "e⁻ + TaF4(OtBu) → TaF3(OtBu) + F⁻ (X = OtBu, tert-butoxo)", "ωB97M-V": 2.73, "PBE0-D3(BJ)": 2.73, "r²SCAN-D4": 2.87, "B2GP-PLYP-D3(BJ)": 2.77}, {"member": "e⁻ + TaF4(OSiMe3) → TaF3(OSiMe3) + F⁻ (X = OSiMe3, trimethylsiloxo)", "ωB97M-V": 2.77, "PBE0-D3(BJ)": 2.78, "r²SCAN-D4": 2.92, "B2GP-PLYP-D3(BJ)": 2.82}, {"member": "e⁻ + TaF4(SMe) → TaF3(SMe) + F⁻ (X = SMe, methanethiolato)", "ωB97M-V": 2.57, "PBE0-D3(BJ)": 2.59, "r²SCAN-D4": 2.76, "B2GP-PLYP-D3(BJ)": 2.64, "CCSD(T)": 2.64}], "agreement": {"margin": 0.05, "all methods": {"on_each_member's_sign": {"agree": 20, "disagree": 0}, "on_each_pair's_order": {"agree": 107, "disagree": 0, "too_close_to_tell": 83}}, "PBE0-D3(BJ) against ωB97M-V": {"on_each_member's_sign": {"agree": 20, "disagree": 0}, "on_each_pair's_order": {"agree": 124, "disagree": 0, "too_close_to_tell": 66}, "mean_difference": 0.009, "mean_absolute_difference_as_percent_of_the_mean_size": 0.6, "mean_absolute_difference_in_changes_between_members_as_percent_of_their_mean_size": 18.4}, "r²SCAN-D4 against ωB97M-V": {"on_each_member's_sign": {"agree": 20, "disagree": 0}, "on_each_pair's_order": {"agree": 112, "disagree": 0, "too_close_to_tell": 78}, "mean_difference": 0.164, "mean_absolute_difference_as_percent_of_the_mean_size": 6.1, "mean_absolute_difference_in_changes_between_members_as_percent_of_their_mean_size": 24.0}, "B2GP-PLYP-D3(BJ) against ωB97M-V": {"on_each_member's_sign": {"agree": 20, "disagree": 0}, "on_each_pair's_order": {"agree": 130, "disagree": 0, "too_close_to_tell": 60}, "mean_difference": 0.048, "mean_absolute_difference_as_percent_of_the_mean_size": 1.8, "mean_absolute_difference_in_changes_between_members_as_percent_of_their_mean_size": 12.4}, "CCSD(T) against ωB97M-V": {"on_each_member's_sign": {"agree": 10, "disagree": 0}, "on_each_pair's_order": {"agree": 33, "disagree": 0, "too_close_to_tell": 12}, "mean_difference": 0.052, "mean_absolute_difference_as_percent_of_the_mean_size": 1.9, "mean_absolute_difference_in_changes_between_members_as_percent_of_their_mean_size": 8.4}}}, {"quantity": "the threshold at 0 K of dissociative ionisation, in eV", "methods_and_checks": ["A threshold is the least energy that an electron has to bring for the parts at rest, with no barrier or resonance calculated, and a negative one means that the step gives out energy. Single points in PySCF, in a triple-zeta basis with diffuse functions (quadruple zeta for CCSD(T)), on ωB97X-D3(BJ) structures, with a shared spin–orbit shift and, unless the value is vertical, zero-point energy. A member may never have been made. Each ion has the lowest form that any start reached. Other isomers weren't searched for, and may lie lower. The check that follows covers only the members that are marked as within it. On 16 measured thresholds of dissociative ionisation (of halomethanes, three hydrides and three carbonyls), ωB97M-V is off by a mean of 0.25 eV (2.1%), which passes the limit of 3% that was set beforehand, as do its trends."], "members": [{"member": "e⁻ + TaHF4 → TaHF3⁺ + F + 2 e⁻ (X = H)", "ωB97M-V": 13.69, "PBE0-D3(BJ)": 13.59, "r²SCAN-D4": 13.77, "B2GP-PLYP-D3(BJ)": 13.7, "CCSD(T)": 13.72}, {"member": "e⁻ + Ta(iPr)F4 → Ta(iPr)F3⁺ + F + 2 e⁻ (X = iPr, isopropyl)", "ωB97M-V": 12.72, "PBE0-D3(BJ)": 12.57, "r²SCAN-D4": 12.73, "B2GP-PLYP-D3(BJ)": 12.73}, {"member": "e⁻ + Ta(tBu)F4 → Ta(tBu)F3⁺ + F + 2 e⁻ (X = tBu, tert-butyl)", "ωB97M-V": 12.58, "PBE0-D3(BJ)": 12.38, "r²SCAN-D4": 12.55, "B2GP-PLYP-D3(BJ)": 12.56}, {"member": "e⁻ + Ta(CF3)F4 → Ta(CF3)F3⁺ (rearranged) + F + 2 e⁻ (X = CF3, trifluoromethyl)", "note": "Ta(CF3)F4 has 1 further Ta–F contact at a bonding distance (2.34 Å). Ta(CF3)F3⁺ has 1 stretched or broken C–F bond (2.80 Å) and 1 new Ta–F contact at a bonding distance (1.82 Å). So this value isn't comparable with an intact ion's.", "ωB97M-V": 12.64, "PBE0-D3(BJ)": 12.63, "r²SCAN-D4": 12.79, "B2GP-PLYP-D3(BJ)": 12.58}, {"member": "e⁻ + Ta(vinyl)F4 → Ta(vinyl)F3⁺ + F + 2 e⁻ (X = vinyl, vinyl)", "ωB97M-V": 12.98, "PBE0-D3(BJ)": 12.8, "r²SCAN-D4": 12.96, "B2GP-PLYP-D3(BJ)": 12.95, "CCSD(T)": 13.04}, {"member": "e⁻ + TaPhF4 → TaPhF3⁺ + F + 2 e⁻ (X = Ph)", "ωB97M-V": 12.71, "PBE0-D3(BJ)": 12.48, "r²SCAN-D4": 12.63, "B2GP-PLYP-D3(BJ)": 12.64}, {"member": "e⁻ + Ta(SiH3)F4 → Ta(SiH3)F3⁺ + F + 2 e⁻ (X = SiH3, silyl)", "ωB97M-V": 13.21, "PBE0-D3(BJ)": 13.08, "r²SCAN-D4": 13.27, "B2GP-PLYP-D3(BJ)": 13.2, "CCSD(T)": 13.25}, {"member": "e⁻ + Ta(SiMe3)F4 → Ta(SiMe3)F3⁺ + F + 2 e⁻ (X = SiMe3, trimethylsilyl)", "ωB97M-V": 12.69, "PBE0-D3(BJ)": 12.53, "r²SCAN-D4": 12.7, "B2GP-PLYP-D3(BJ)": 12.69}, {"member": "e⁻ + TaF4Cl → TaF3Cl⁺ + F + 2 e⁻ (X = Cl)", "ωB97M-V": 13.38, "PBE0-D3(BJ)": 13.24, "r²SCAN-D4": 13.39, "B2GP-PLYP-D3(BJ)": 13.35, "CCSD(T)": 13.39}, {"member": "e⁻ + TaF4(NCO) → TaF3(NCO)⁺ + F + 2 e⁻ (X = NCO, isocyanato)", "ωB97M-V": 13.1, "PBE0-D3(BJ)": 12.96, "r²SCAN-D4": 13.12, "B2GP-PLYP-D3(BJ)": 13.07, "CCSD(T)": 13.11}, {"member": "e⁻ + TaF4(NH2) → TaF3(NH2)⁺ + F + 2 e⁻ (X = NH2, amido)", "ωB97M-V": 13.02, "PBE0-D3(BJ)": 12.85, "r²SCAN-D4": 13.01, "B2GP-PLYP-D3(BJ)": 13.01, "CCSD(T)": 13.06}, {"member": "e⁻ + TaF4(NHMe) → TaF3(NHMe)⁺ + F + 2 e⁻ (X = NHMe, methylamido)", "ωB97M-V": 12.77, "PBE0-D3(BJ)": 12.59, "r²SCAN-D4": 12.74, "B2GP-PLYP-D3(BJ)": 12.73, "CCSD(T)": 12.81}, {"member": "e⁻ + TaF4(NHtBu) → TaF3(NHtBu)⁺ + F + 2 e⁻ (X = NHtBu, tert-butylamido)", "ωB97M-V": 12.41, "PBE0-D3(BJ)": 12.22, "r²SCAN-D4": 12.37, "B2GP-PLYP-D3(BJ)": 12.37}, {"member": "e⁻ + TaF4(NiPr2) → TaF3(NiPr2)⁺ + F + 2 e⁻ (X = NiPr2, diisopropylamido)", "ωB97M-V": 12.13, "PBE0-D3(BJ)": 11.92, "r²SCAN-D4": 12.09, "B2GP-PLYP-D3(BJ)": 12.04}, {"member": "e⁻ + TaF4(OH) → TaF3(OH)⁺ + F + 2 e⁻ (X = OH, hydroxo)", "ωB97M-V": 13.0, "PBE0-D3(BJ)": 12.86, "r²SCAN-D4": 13.04, "B2GP-PLYP-D3(BJ)": 12.98, "CCSD(T)": 13.02}, {"member": "e⁻ + TaF4(OiPr) → TaF3(OiPr)⁺ + F + 2 e⁻ (X = OiPr, isopropoxo)", "ωB97M-V": 12.48, "PBE0-D3(BJ)": 12.31, "r²SCAN-D4": 12.46, "B2GP-PLYP-D3(BJ)": 12.42}, {"member": "e⁻ + TaF4(OtBu) → TaF3(OtBu)⁺ + F + 2 e⁻ (X = OtBu, tert-butoxo)", "ωB97M-V": 12.4, "PBE0-D3(BJ)": 12.23, "r²SCAN-D4": 12.37, "B2GP-PLYP-D3(BJ)": 12.33}, {"member": "e⁻ + TaF4(OSiMe3) → TaF3(OSiMe3)⁺ + F + 2 e⁻ (X = OSiMe3, trimethylsiloxo)", "ωB97M-V": 12.42, "PBE0-D3(BJ)": 12.24, "r²SCAN-D4": 12.41, "B2GP-PLYP-D3(BJ)": 12.38}, {"member": "e⁻ + TaF4(SMe) → TaF3(SMe)⁺ + F + 2 e⁻ (X = SMe, methanethiolato)", "ωB97M-V": 12.92, "PBE0-D3(BJ)": 12.76, "r²SCAN-D4": 12.91, "B2GP-PLYP-D3(BJ)": 12.87, "CCSD(T)": 12.95}], "agreement": {"margin": 0.05, "all methods": {"on_each_member's_sign": {"agree": 19, "disagree": 0}, "on_each_pair's_order": {"agree": 151, "disagree": 3, "too_close_to_tell": 17}}, "PBE0-D3(BJ) against ωB97M-V": {"on_each_member's_sign": {"agree": 19, "disagree": 0}, "on_each_pair's_order": {"agree": 156, "disagree": 2, "too_close_to_tell": 13}, "mean_difference": -0.158, "mean_absolute_difference_as_percent_of_the_mean_size": 1.2, "mean_absolute_difference_in_changes_between_members_as_percent_of_their_mean_size": 11.0}, "r²SCAN-D4 against ωB97M-V": {"on_each_member's_sign": {"agree": 19, "disagree": 0}, "on_each_pair's_order": {"agree": 154, "disagree": 2, "too_close_to_tell": 15}, "mean_difference": 0.00316, "mean_absolute_difference_as_percent_of_the_mean_size": 0.3, "mean_absolute_difference_in_changes_between_members_as_percent_of_their_mean_size": 12.6}, "B2GP-PLYP-D3(BJ) against ωB97M-V": {"on_each_member's_sign": {"agree": 19, "disagree": 0}, "on_each_pair's_order": {"agree": 156, "disagree": 0, "too_close_to_tell": 15}, "mean_difference": -0.0342, "mean_absolute_difference_as_percent_of_the_mean_size": 0.3, "mean_absolute_difference_in_changes_between_members_as_percent_of_their_mean_size": 7.4}, "CCSD(T) against ωB97M-V": {"on_each_member's_sign": {"agree": 9, "disagree": 0}, "on_each_pair's_order": {"agree": 32, "disagree": 0, "too_close_to_tell": 4}, "mean_difference": 0.0311, "mean_absolute_difference_as_percent_of_the_mean_size": 0.2, "mean_absolute_difference_in_changes_between_members_as_percent_of_their_mean_size": 6.0}}}, {"quantity": "the threshold at 0 K of dissociative attachment, with the electron on what remains, in eV", "methods_and_checks": ["A threshold is the least energy that an electron has to bring for the parts at rest, with no barrier or resonance calculated, and a negative one means that the step gives out energy. Single points in PySCF, in a triple-zeta basis with diffuse functions (quadruple zeta for CCSD(T)), on ωB97X-D3(BJ) structures, with a shared spin–orbit shift and, unless the value is vertical, zero-point energy. A member may never have been made. Each ion has the lowest form that any start reached. Other isomers weren't searched for, and may lie lower. Thresholds of attachment aren't checked against measurements."], "members": [{"member": "e⁻ + TaHF4 → TaHF3⁻ + F (X = H)", "ωB97M-V": 4.77, "PBE0-D3(BJ)": 4.88, "r²SCAN-D4": 5.16, "B2GP-PLYP-D3(BJ)": 4.86, "CCSD(T)": 4.74}, {"member": "e⁻ + Ta(iPr)F4 → Ta(iPr)F3⁻ (rearranged) + F (X = iPr, isopropyl)", "note": "Ta(iPr)F3⁻ has 1 stretched or broken Ta–H bond (3.27 Å) and 1 new Ta–H contact at a bonding distance (2.31 Å). So this value isn't comparable with an intact ion's.", "ωB97M-V": 4.85, "PBE0-D3(BJ)": 4.95, "r²SCAN-D4": 5.2, "B2GP-PLYP-D3(BJ)": 4.95}, {"member": "e⁻ + Ta(tBu)F4 → Ta(tBu)F3⁻ + F (X = tBu, tert-butyl)", "ωB97M-V": 4.91, "PBE0-D3(BJ)": 5.01, "r²SCAN-D4": 5.27, "B2GP-PLYP-D3(BJ)": 5.02}, {"member": "e⁻ + Ta(CF3)F4 → Ta(CF3)F3⁻ + F (X = CF3, trifluoromethyl)", "note": "Ta(CF3)F4 has 1 further Ta–F contact at a bonding distance (2.34 Å).", "ωB97M-V": 3.97, "PBE0-D3(BJ)": 4.08, "r²SCAN-D4": 4.44, "B2GP-PLYP-D3(BJ)": 4.05}, {"member": "e⁻ + Ta(vinyl)F4 → Ta(vinyl)F3⁻ + F (X = vinyl, vinyl)", "ωB97M-V": 4.78, "PBE0-D3(BJ)": 4.89, "r²SCAN-D4": 5.16, "B2GP-PLYP-D3(BJ)": 4.88, "CCSD(T)": 4.73}, {"member": "e⁻ + TaPhF4 → TaPhF3⁻ + F (X = Ph)", "ωB97M-V": 4.68, "PBE0-D3(BJ)": 4.83, "r²SCAN-D4": 5.1, "B2GP-PLYP-D3(BJ)": 4.81}, {"member": "e⁻ + Ta(SiH3)F4 → Ta(SiH3)F3⁻ + F (X = SiH3, silyl)", "ωB97M-V": 4.45, "PBE0-D3(BJ)": 4.54, "r²SCAN-D4": 4.82, "B2GP-PLYP-D3(BJ)": 4.59, "CCSD(T)": 4.42}, {"member": "e⁻ + Ta(SiMe3)F4 → Ta(SiMe3)F3⁻ + F (X = SiMe3, trimethylsilyl)", "ωB97M-V": 4.89, "PBE0-D3(BJ)": 4.97, "r²SCAN-D4": 5.24, "B2GP-PLYP-D3(BJ)": 4.99}, {"member": "e⁻ + TaF4Cl → TaF3Cl⁻ + F (X = Cl)", "ωB97M-V": 3.84, "PBE0-D3(BJ)": 4.0, "r²SCAN-D4": 4.31, "B2GP-PLYP-D3(BJ)": 3.96, "CCSD(T)": 3.82}, {"member": "e⁻ + TaF4(NCO) → TaF3(NCO)⁻ + F (X = NCO, isocyanato)", "ωB97M-V": 3.9, "PBE0-D3(BJ)": 4.06, "r²SCAN-D4": 4.36, "B2GP-PLYP-D3(BJ)": 4.0, "CCSD(T)": 3.84}, {"member": "e⁻ + TaF4(NH2) → TaF3(NH2)⁻ + F (X = NH2, amido)", "ωB97M-V": 4.75, "PBE0-D3(BJ)": 4.86, "r²SCAN-D4": 5.13, "B2GP-PLYP-D3(BJ)": 4.82, "CCSD(T)": 4.68}, {"member": "e⁻ + TaF4(NHMe) → TaF3(NHMe)⁻ + F (X = NHMe, methylamido)", "ωB97M-V": 4.78, "PBE0-D3(BJ)": 4.88, "r²SCAN-D4": 5.14, "B2GP-PLYP-D3(BJ)": 4.87, "CCSD(T)": 4.71}, {"member": "e⁻ + TaF4(NHtBu) → TaF3(NHtBu)⁻ + F (X = NHtBu, tert-butylamido)", "ωB97M-V": 4.74, "PBE0-D3(BJ)": 4.86, "r²SCAN-D4": 5.1, "B2GP-PLYP-D3(BJ)": 4.85}, {"member": "e⁻ + TaF4(NiPr2) → TaF3(NiPr2)⁻ (rearranged) + F (X = NiPr2, diisopropylamido)", "note": "TaF3(NiPr2)⁻ has 1 stretched or broken Ta–H bond (2.91 Å). So this value isn't comparable with an intact ion's.", "ωB97M-V": 4.89, "PBE0-D3(BJ)": 5.04, "r²SCAN-D4": 5.27, "B2GP-PLYP-D3(BJ)": 5.03}, {"member": "e⁻ + TaF4(OH) → TaF3(OH)⁻ + F (X = OH, hydroxo)", "ωB97M-V": 4.44, "PBE0-D3(BJ)": 4.56, "r²SCAN-D4": 4.84, "B2GP-PLYP-D3(BJ)": 4.52, "CCSD(T)": 4.38}, {"member": "e⁻ + TaF4(OiPr) → TaF3(OiPr)⁻ + F (X = OiPr, isopropoxo)", "ωB97M-V": 4.57, "PBE0-D3(BJ)": 4.69, "r²SCAN-D4": 4.94, "B2GP-PLYP-D3(BJ)": 4.69}, {"member": "e⁻ + TaF4(OtBu) → TaF3(OtBu)⁻ + F (X = OtBu, tert-butoxo)", "ωB97M-V": 4.58, "PBE0-D3(BJ)": 4.7, "r²SCAN-D4": 4.96, "B2GP-PLYP-D3(BJ)": 4.71}, {"member": "e⁻ + TaF4(OSiMe3) → TaF3(OSiMe3)⁻ + F (X = OSiMe3, trimethylsiloxo)", "ωB97M-V": 4.46, "PBE0-D3(BJ)": 4.62, "r²SCAN-D4": 4.86, "B2GP-PLYP-D3(BJ)": 4.58}, {"member": "e⁻ + TaF4(SMe) → TaF3(SMe)⁻ + F (X = SMe, methanethiolato)", "ωB97M-V": 4.32, "PBE0-D3(BJ)": 4.48, "r²SCAN-D4": 4.78, "B2GP-PLYP-D3(BJ)": 4.45, "CCSD(T)": 4.29}], "agreement": {"margin": 0.05, "all methods": {"on_each_member's_sign": {"agree": 19, "disagree": 0}, "on_each_pair's_order": {"agree": 143, "disagree": 0, "too_close_to_tell": 28}}, "PBE0-D3(BJ) against ωB97M-V": {"on_each_member's_sign": {"agree": 19, "disagree": 0}, "on_each_pair's_order": {"agree": 147, "disagree": 0, "too_close_to_tell": 24}, "mean_difference": 0.123, "mean_absolute_difference_as_percent_of_the_mean_size": 2.7, "mean_absolute_difference_in_changes_between_members_as_percent_of_their_mean_size": 8.0}, "r²SCAN-D4 against ωB97M-V": {"on_each_member's_sign": {"agree": 19, "disagree": 0}, "on_each_pair's_order": {"agree": 145, "disagree": 0, "too_close_to_tell": 26}, "mean_difference": 0.395, "mean_absolute_difference_as_percent_of_the_mean_size": 8.7, "mean_absolute_difference_in_changes_between_members_as_percent_of_their_mean_size": 12.2}, "B2GP-PLYP-D3(BJ) against ωB97M-V": {"on_each_member's_sign": {"agree": 19, "disagree": 0}, "on_each_pair's_order": {"agree": 147, "disagree": 0, "too_close_to_tell": 24}, "mean_difference": 0.108, "mean_absolute_difference_as_percent_of_the_mean_size": 2.4, "mean_absolute_difference_in_changes_between_members_as_percent_of_their_mean_size": 6.6}, "CCSD(T) against ωB97M-V": {"on_each_member's_sign": {"agree": 9, "disagree": 0}, "on_each_pair's_order": {"agree": 28, "disagree": 0, "too_close_to_tell": 8}, "mean_difference": -0.0467, "mean_absolute_difference_as_percent_of_the_mean_size": 1.0, "mean_absolute_difference_in_changes_between_members_as_percent_of_their_mean_size": 5.4}}}]}